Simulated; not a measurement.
{"formula": "Nb3Te2Se4", "space_group": "P3m1", "property": "magnetic moments under pressure", "method": {"name": "r²SCAN+rVV10, from cells of slightly less and more volume with the shape and atoms relaxed, at 0 K", "program": "dft", "known_error": "In our tests of r²SCAN on three strongly magnetic metals, the net moment's fall with pressure was within 12% of the measured one in two of them, but three times too small in YFe₂, and in 29 crystals whose d ln m/d ln V was 1 or more, another meta-GGA found no magnetic order in half, and typically differed by a factor of two in the rest."}, "notes": ["Its molecules, chains or layers are only weakly bound to one another, so the modulus, and any slope per GPa, is rough.", "The values leave out spin–orbit coupling.", "The remaining notes are on the crystal's structure and ground state.", "r²SCAN+rVV10 can give a metal moments that are too large, or that the real one lacks, and can choose the wrong order."], "caution": "Some of these results are doubtful; see the notes after them.", "values": {"log_moment_slope_with_log_volume": 1.08, "hydrostatic_bulk_modulus_GPa": 30.6}, "structure": {"cell": {"a": 3.537, "c": 20.664}, "sites": [["Nb", "1a", 0, 0, 0], ["Nb", "1a", 0, 0, 0.3591], ["Nb", "1b", "1/3", "2/3", 0.6706], ["Te", "1b", "1/3", "2/3", 0.0915], ["Te", "1b", "1/3", "2/3", 0.9087], ["Se", "1a", 0, 0, 0.591], ["Se", "1a", 0, 0, 0.7504], ["Se", "1b", "1/3", "2/3", 0.2792], ["Se", "1b", "1/3", "2/3", 0.4388]], "relaxed_in": "r²SCAN+rVV10", "starting_structure": "a calculated one from the Alexandria database"}, "ground_state": {"method": "r²SCAN+rVV10", "program": "dft", "energy_above_hull_meV_per_atom": 47, "magnetic_order": "antiferromagnetic", "kind_of_order_is_decided_in_this_method": false}, "notes_on_the_results": {"notes": ["With 2% less and more volume (steps of 0.02 in ln V), and the shape and atoms relaxed, in the same magnetic order, the pressure changes by +0.69 and −0.54 GPa, which is a bulk modulus of 30.6 GPa. Each 1% of volume changes a by 0.16% and c by 0.68%.", "The integral of the spin density's size, which is 0.31 μB per atom, changes by −2.14% when squeezed and by +2.19% when stretched, so d ln m/d ln V is 1.08.", "Its elastic constants didn't settle whether the structure is mechanically stable, and these results are for it with its symmetry kept.", "The remaining notes are on the crystal's structure and ground state.", "The magnetic order is undecided, since the lowest states are too close to rank with confidence."]}, "run_times": {"this_property": ["r²SCAN+rVV10 relaxation in a fixed cell, 7 runs (18 atoms, 225 k-points, spin-polarised): from 58 s (3 steps) to 1.8 min (5 steps) on 16 vCPUs (AMD EPYC), summing to 8.5 min."]}}